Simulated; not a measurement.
{"formula": "LiV3O8", "space_group": "P2_1/m", "property": "relaxed structure and ground state", "method": {"name": "PBE0", "program": "dft", "in_general": "The crystal is relaxed with density functional theory in a plane-wave PAW code, using PBE0, a hybrid functional with a quarter of exact exchange, with spin. DFT starts from a learned potential's guess (PET-MAD or PET-OMat) where that lies near the starting structure, and from the starting structure too where the guess goes far. A few collinear magnetic orders are tried wherever a moment survives, and the relaxation keeps the starting symmetry unless such an order lowers it. All this is at 0 K, for perfectly ordered crystals, without zero-point energy, spin–orbit coupling, a Hubbard U or long-range dispersion forces. Here r²SCAN relaxes each crystal first and searches its magnetic orders. PBE0 then relaxes it again on a coarser k-mesh, and its energy is corrected to the usual mesh by the change that r²SCAN shows between the two. In HSE06, where we tested it, that leaves an error of about 2 meV per atom in an insulator, and up to 20 in a metal. Where both functionals give a crystal no moments and a gap of over 0.15 eV, and r²SCAN shows that the coarser mesh displaces its structure, that is corrected in the same way.", "caveats": ["Here k is in the reciprocal axes of the conventional cell. PBE0 is meant for wide gaps. In our tests, those that it put under 5 eV were 0.5 eV too wide on average, though ZnO's and AgCl's were a little too narrow."]}, "structure": {"cell": {"a": 6.775, "b": 3.542, "c": 11.753, "beta": 105.1}, "sites": [["Li", "2e", 0.1771, 0.25, 0.1811], ["V", "2e", 0.6937, 0.25, 0.0371], ["V", "2e", 0.7306, 0.25, 0.3095], ["V", "2e", 0.8753, 0.25, 0.5826], ["O", "2e", 0.0499, 0.25, 0.4268], ["O", "2e", 0.1823, 0.25, 0.6753], ["O", "2e", 0.3944, 0.25, 0.9614], ["O", "2e", 0.5067, 0.25, 0.2268], ["O", "2e", 0.6776, 0.25, 0.4533], ["O", "2e", 0.7724, 0.25, 0.6886], ["O", "2e", 0.8178, 0.25, 0.939], ["O", "2e", 0.8655, 0.25, 0.1716]], "relaxed_in": "PBE0", "starting_structure": "a calculated one from the Materials Project", "before_relaxation": {"space_group": "P2_1/m", "cell": {"a": 6.658, "b": 3.557, "c": 11.718, "beta": 104.44}, "sites": [["Li", "2e", 0.1839, 0.25, 0.1822], ["V", "2e", 0.6966, 0.25, 0.0385], ["V", "2e", 0.7292, 0.25, 0.307], ["V", "2e", 0.8699, 0.25, 0.5809], ["O", "2e", 0.0508, 0.25, 0.4286], ["O", "2e", 0.1827, 0.25, 0.6751], ["O", "2e", 0.3929, 0.25, 0.9582], ["O", "2e", 0.5001, 0.25, 0.2186], ["O", "2e", 0.6666, 0.25, 0.4515], ["O", "2e", 0.764, 0.25, 0.691], ["O", "2e", 0.8253, 0.25, 0.9375], ["O", "2e", 0.8752, 0.25, 0.1745]]}}, "values": {"volume_Å3_per_atom": 11.35, "density_g_per_cm3": 3.51, "band_gap_eV": 3.79, "least_direct_gap_eV": 4.16, "magnetic_order": "none"}, "notes_on_the_results": {"notes": ["Relaxed LiV₃O₈: space group P2_1/m, 24 atoms in the primitive cell, 11.35 Å³ per atom, 3.51 g/cm³", "Neighbours: Li has 6 O at 2.09 to 2.31 Å [LiO₆ octahedron, uneven bonds, angles 78 to 103°]. V1 has 5 O at 1.59 to 1.99 Å [distorted VO₅ square pyramid]. V2 has 6 O (1 at 1.57 and 5 at 1.82 to 2.24 Å) [VO₆ octahedron, uneven bonds, angles 73 to 107°]. V3 has 6 O (4 at 1.58 to 1.85, 1 at 2.08 and 1 at 2.42 Å) [VO₆ octahedron, uneven bonds, angles 76 to 107°]. O1 has 4 V (2 at 1.85, 1 at 2.24 and 1 at 2.42 Å, the nearest two 146° apart). O2 and O3 have 3 V at 1.86 to 2.08 Å. O4 has 1 V at 1.57 Å and 1 Li at 2.16 Å. O5 has 2 V at 1.74 and 1.82 Å (121° apart). O6 and O7 have 1 V at 1.58 to 1.59 Å and 2 Li at 2.27 to 2.31 Å. O8 has 2 V at 1.70 and 2.06 Å and 1 Li at 2.09 Å. The shortest V–V distance is 3.10 Å, Li–V 3.27 Å and Li–Li 3.54 Å.", "Formation energy: −2.389 eV per atom, from bcc Li (space group Im-3m), bcc V (space group Im-3m) and O₂ molecules.", "Magnetism: no moments.", "r²SCAN had relaxed the crystal to 11.22 Å³ per atom.", "Band gap (PBE0): 3.79 eV, indirect, from a point near k = (0.5, 0.46, −0.5) to the zone-boundary point k = (0.5, 0, 0). The least direct gap is 4.16 eV, at the zone-boundary point k = (0.5, 0, −0.5). On this structure r²SCAN's gap is 1.94 eV, and its least direct gap is 2.31 eV. Here k is in the reciprocal axes of the conventional cell. PBE0 is meant for wide gaps. In our tests, those that it put under 5 eV were 0.5 eV too wide on average, though ZnO's and AgCl's were a little too narrow."]}, "run_times": {"this_calculation": ["The learned potential PET-OMat, first guess at the structure, which DFT may not use (24 atoms): 15 s on 4 vCPUs (AMD EPYC).", "r²SCAN single point, 3 runs (24 atoms): from 7 s (40 k-points, spin-polarised) to 17 s (144 k-points) on 16 vCPUs (AMD EPYC), summing to 32 s.", "r²SCAN single point (24 atoms, 18 k-points): 8 s on 4 vCPUs (AMD EPYC).", "r²SCAN relaxation (24 atoms, 40 k-points, 10 steps): 10 s on 16 vCPUs (AMD EPYC).", "PBE0 relaxation (24 atoms, 18 k-points, 10 steps): 90 s on 16 vCPUs (Intel Xeon).", "r²SCAN single point with band energies, 2 runs (24 atoms, 40 k-points): 7 s (bands at 100 k-points) and 9 s (bands at 33 k-points) on 16 vCPUs.", "r²SCAN single point with band energies (24 atoms, 40 k-points, bands at 8 k-points): 12 s on 4 vCPUs (AMD EPYC).", "PBE0 single point with band energies (24 atoms, 40 k-points, bands at 4 k-points): 69 s on 16 vCPUs (Intel Xeon).", "Together these used 60 vCPU-minutes."]}}